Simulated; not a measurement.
{"formula": "Ba5Sr2Zn", "space_group": "Pbam", "property": "electric field gradients and quadrupole couplings", "method": {"name": "r²SCAN", "program": "dft", "known_error": "In our tests on 74 crystals, none a known magnet or with a U, 83 quadrupole couplings lay typically 10% from the measured ones, but small ones can be far off, and in four salts with nearly degenerate d orbitals Fe's Mössbauer splittings were mostly 1.6 to 3 times too large."}, "notes": ["The gradients are for atoms at rest. Vzz is the tensor's principal value of largest size. A coupling is the size of eQVzz/h, for the isotope's tabulated quadrupole moment Q (Stone, IAEA, INDC(NDS)-0833, 2021). A site's number counts its element's sites in the structure's order.", "The remaining notes are on the crystal's structure and ground state.", "r²SCAN can give a metal moments that are too large, or that the real one lacks, and can choose the wrong order."], "caution": "Some of these results are doubtful; see the notes after them.", "structure": {"cell": {"a": 10.561, "b": 19.533, "c": 4.292}, "sites": [["Ba", "2a", 0, 0, 0], ["Ba", "4g", 0.0035, 0.2218, 0], ["Ba", "4h", 0.1865, 0.3979, 0.5], ["Sr", "4h", 0.1828, 0.6017, 0.5], ["Zn", "2c", 0, 0.5, 0]], "relaxed_in": "r²SCAN", "starting_structure": "a calculated one from the Alexandria database"}, "values": {"sites": {"Ba1": {"Vzz_1e21_V_per_m2": -3.98, "asymmetry": 0.27, "isotope": "137Ba", "quadrupole_coupling_size_MHz": 22.7, "highest_NQR_line_MHz": 11.5}, "Ba2": {"Vzz_1e21_V_per_m2": 4.33, "asymmetry": 0.74, "isotope": "137Ba", "quadrupole_coupling_size_MHz": 24.7, "highest_NQR_line_MHz": 13.4}, "Ba3": {"Vzz_1e21_V_per_m2": 5.98, "asymmetry": 0.94, "isotope": "137Ba", "quadrupole_coupling_size_MHz": 34.1, "highest_NQR_line_MHz": 19.4}, "Sr": {"Vzz_1e21_V_per_m2": 3.6, "asymmetry": 0.08, "isotope": "87Sr", "quadrupole_coupling_size_MHz": 26.6, "highest_NQR_line_MHz": 4.43}, "Zn": {"Vzz_1e21_V_per_m2": 1.3, "asymmetry": 0.07, "Vzz_axis": "at 90° to its shortest bond (to Sr)", "isotope": "67Zn", "quadrupole_coupling_size_MHz": 3.83, "highest_NQR_line_MHz": 1.15}}}, "ground_state": {"method": "r²SCAN", "program": "dft", "energy_above_hull_meV_per_atom": 40, "magnetic_order": "ferrimagnetic", "kind_of_order_is_decided_in_this_method": false}, "notes_on_the_results": {"notes": ["At Zn, a coarser mesh of k-points changes the gradient by 5%.", "Among the atoms of Zn, Vzz lies along 2 different directions.", "At Ba1, Ba2, Ba3 and Sr, a coarser mesh of k-points may change the gradient by up to a quarter, or by 0.04 × 10²¹ V/m² where it is small.", "The gradients are those of the magnetic state, whose order, uneven filling of the orbitals or slight distortion can give a site a gradient or an asymmetry that the structure's symmetry forbids. Where it makes a site's atoms differ, the largest is given. Vzz runs from −3.66 to +4.33 at Ba2, from −2.61 to +5.98 at Ba3 and from +1.86 to +3.60 at Sr. An NQR line leaves out the hyperfine field of that order, which would split it.", "Where the asymmetry is near 1, Vzz's sign and axis say little.", "The remaining notes are on the crystal's structure and ground state.", "The magnetic order is undecided, since a rougher run with opposed spins, which are slight within the atomic spheres, ended near or below parallel spins and wasn't followed up.", "A distortion to a lower symmetry shifts atoms by up to 0.06 Å, which is averaged out in the structure that is given."]}, "run_times": {"this_property": ["r²SCAN single point with electric field gradients, with its SCF unconverged, 4 runs (32 atoms, spin-polarised): from 19 min (32 k-points) to 84 min (60 k-points) on 16 vCPUs (Intel Xeon), summing to 3.3 h.", "r²SCAN single point with electric field gradients, 3 runs (32 atoms, spin-polarised): from 30 min to 65 min (both of those: 32 k-points) on 32 vCPUs (Intel Xeon), summing to 2.2 h.", "Together these used 123 vCPU-hours."]}}